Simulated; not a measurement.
{"formula": "MnAs", "space_group": "P6_3/mmc", "property": "surface energy and work function", "of": {"face": "(0 0 0 1)", "termination": "half a plane of Mn, with As at 1.43 Å beneath it as cut"}, "method": {"name": "r²SCAN on a slab", "program": "dft", "known_error": "In our r²SCAN tests on four faces of Fe and Ni, work functions were 0.25 to 1.0 eV too low, and Fe's mean surface energy matched measurement; other magnets' are untested."}, "notes": ["The slab was started in the crystal's magnetic order, and no other was tried at the face.", "The surface stress is rough: in our test on one face of a metal, it went from 0.8 to 1.9 N/m with the mesh and the thickness.", "The moments are sizes, for each element's outermost atoms, however deep those lie. Each is within a sphere whose radius is about 0.4 of its atom's shortest bond, so a change in that bond at the face changes the value by that alone.", "The cut leaves half of one plane on each side, and a face that ends in a whole plane can have very different values.", "The cut breaks 24.7 Mn–As (2.59 Å) and 8.2 Mn–Mn (2.85 Å) bonds per nm², for the two new faces together.", "The slab is bare and stoichiometric. A learned potential (PET-OMat) chose its cut and starting positions, from which r²SCAN relaxed it, with its middle held. A reconstruction may have been missed, and no other thickness was tried.", "The remaining notes are on the crystal's structure and ground state.", "r²SCAN can give a metal moments that are too large, or that the real one lacks, and can choose the wrong order.", "r²SCAN's large moments on Mn made several metals' volumes over 5% too large in our tests."], "values": {"surface_energy_J_per_m2": 1.26, "work_function_eV": 3.61, "tensile_surface_stress_averaged_over_directions_N_per_m": 0.8, "outer_atoms_move_out_from_slab_middle_A": {"Mn": -0.22}, "moment_within_spheres_of_topmost_atoms_μB": {"Mn": 4.0}, "their_moment_within_spheres_in_the_crystal_μB": {"Mn": 3.72}}, "structure": {"cell": {"a": 3.747, "c": 5.705}, "sites": [["Mn", "2a", 0, 0, 0], ["As", "2c", "1/3", "2/3", 0.25]], "relaxed_in": "r²SCAN", "starting_structure": "a calculated one from the Materials Project", "slab": {"atoms": 16, "thickness_A": 11.4, "surface_cell": {"a": 3.75, "b": 6.49, "gamma": 90.0}}}, "ground_state": {"method": "r²SCAN", "program": "dft", "energy_above_hull_meV_per_atom": 0, "magnetic_order": "ferromagnetic"}, "notes_on_the_results": {"notes": ["Another cut of this face gives 1.19 J/m².", "The remaining notes are on the crystal's structure and ground state.", "The crystal's relaxation began in space group Pnma with 8 atoms in the primitive cell, and ended within 0.03 Å of the higher symmetry of space group P6_3/mmc."]}, "run_times": {"this_property": ["The learned potential PET-OMat, first guess at the structure, which DFT may not use (8 atoms): 10 s on 4 vCPUs (AMD EPYC).", "The learned potential PET-OMat, screening and relaxations of candidate slabs, 3 runs (at most 96 atoms): from 38 s (1 face) to 1.9 min (13 faces) on 16 vCPUs (Intel Xeon), summing to 3.2 min.", "r²SCAN relaxation in a fixed cell, 4 runs (spin-polarised, cell with vacuum): from 40 s (16 atoms, 70 k-points, 4 steps) to 70 s (24 atoms, 50 k-points, 5 steps) on 16 vCPUs, summing to 3.6 min.", "r²SCAN single point, 7 runs (spin-polarised): from 27 s (8 atoms, 1,500 k-points) to 81 s (24 atoms, 105 k-points, cell with vacuum) on 16 vCPUs (AMD EPYC), summing to 5.3 min.", "Together these used 3.2 vCPU-hours.", "These runs were for 4 cuts of its faces together."]}}